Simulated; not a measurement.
{"formula": "La2TiRh3Ge4", "space_group": "P-4m2", "property": "plasma frequency and Fermi velocity", "method": {"name": "r²SCAN", "program": "The DFT code and BoltzTraP2 26.3.1", "known_error": "In our tests on 28 metals, its plasma frequencies missed the measured ones by 13% in the median and were mostly too high, most of all in the magnets Fe and FeSn, at 1.7 and 2.6 times the measured."}, "notes": ["BoltzTraP2 interpolated the bands from 115 irreducible k-points. The sums over the Fermi surface are at 300 K, without spin–orbit coupling. The plasma frequency is Drude's, unscreened. All electrons are taken to have one mean free path λ, which isn't calculated. Correlations that make electrons heavier are left out."], "values": {"plasma_frequency_eV": 3.57, "rms_fermi_velocity_1e5_m_per_s": 3.66, "resistivity_times_mean_free_path_1e-16_ohm_m2": 15.8, "lowest_plasma_frequency_eV": 1.98, "highest_plasma_frequency_eV": 4.14, "resistivity_times_mean_free_path_along_best_axis_1e-16_ohm_m2": 12.3, "resistivity_times_mean_free_path_along_worst_axis_1e-16_ohm_m2": 36.0}, "structure": {"cell": {"a": 4.251, "c": 10.617}, "sites": [["La", "2g", 0, 0.5, 0.2598], ["Ti", "1a", 0, 0, 0], ["Rh", "1b", 0.5, 0.5, 0], ["Rh", "2g", 0, 0.5, 0.6197], ["Ge", "1c", 0.5, 0.5, 0.5], ["Ge", "1d", 0, 0, 0.5], ["Ge", "2g", 0, 0.5, 0.8587]], "relaxed_in": "r²SCAN", "starting_structure": "a calculated one from the Alexandria database"}, "ground_state": {"method": "r²SCAN", "program": "dft", "energy_above_hull_meV_per_atom": 67, "magnetic_order": "none"}, "notes_on_the_results": {"notes": ["The plasma frequency is 4.14 eV in the ab plane and 1.98 along c, with a root mean square of 3.57. On their own k-mesh, these sums have 0.70 states per eV and atom at the Fermi level.", "The resistivity times λ is 12.3 × 10⁻¹⁶ Ω m² in the ab plane and 36.0 along c, with a harmonic mean of 15.8."]}, "run_times": {"this_property": ["r²SCAN single point with band energies (10 atoms, 256 k-points, bands at 50 k-points): 26 s on 4 vCPUs (AMD EPYC).", "r²SCAN single point with band energies, 2 runs (10 atoms, 256 k-points): 15 s (bands at 115 k-points) and 32 s (bands at 320 k-points) on 16 vCPUs (AMD EPYC).", "BoltzTraP2, band interpolation and Boltzmann transport, 2 runs (10 atoms, 8 bands): 5 s (50 irreducible k-points) and 5 s (115 irreducible k-points) on 4 vCPUs (AMD EPYC).", "Together these used 15 vCPU-minutes."]}}